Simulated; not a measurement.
{"formula": "CaB4O7", "space_group": "Pmn2_1", "property": "point defect", "of": {"defect": "F on O's site", "site": ["O", "2a", 0, 0.7831, 0.6033]}, "method": {"name": "r²SCAN supercell at one k-point, searched from several starting structures in PBEsol, corrected for its size, and set against HSE06's band edges", "program": "VASP 6.6.1, with our DFT code for the band edges and the permittivity, and pydefect 0.10.1 for the correction"}, "notes": ["A charge more negative than −1 would be unusual for this defect, and isn't counted. Its last electrons may be trapped on the host's atoms beside it. Whether a charge more negative than −1 is stable isn't known, since that turns on an energy that this method can't give.", "The remaining notes are on the crystal's structure and ground state.", "A real form can lie above another if it is made at high pressure or temperature. DFT can also misrank two forms, as r²SCAN puts rutile above anatase, and hcp Co above bcc.", "The gap in r²SCAN is typically 20 to 30% too narrow, by our tests."], "caution": "Some of these results are doubtful; see the notes after them.", "structure": {"cell": {"a": 10.583, "b": 4.367, "c": 4.192}, "sites": [["Ca", "2a", 0, 0.1955, 0], ["B", "4b", 0.1206, 0.6731, 0.4933], ["B", "4b", 0.2493, 0.8218, 0.0164], ["O", "2a", 0, 0.7831, 0.6033], ["O", "4b", 0.1336, 0.7229, 0.1529], ["O", "4b", 0.1378, 0.3522, 0.5704], ["O", "4b", 0.2251, 0.8629, 0.6571]], "relaxed_in": "r²SCAN", "starting_structure": "a calculated one from the Materials Project"}, "values": {"host_band_gap_eV": 8.59, "stable_charges": [1, -1], "further_charges_may_be_stable": true, "transition_levels": [{"charges": "+1/-1", "above_valence_band_eV": 5.68, "below_conduction_band_eV": 2.91}], "formation_energy_with_fermi_level_at_valence_band_top_eV": {"+1": -2.89, "-1": 8.46}, "formation_energy_with_fermi_level_in_mid_gap_eV": 1.4, "growth_for_these_energies": {"favours_the_defect": "most", "chemical_potentials_from_elements_at_0_K_eV": {"F": -4.53, "O": -4.17}, "in_equilibrium_with": ["solid Ca₂B₆O₁₁ from the Materials Project", "solid CaB₆O₁₀ from the Materials Project", "solid B₆O from the Materials Project", "solid CaF₂ from the Materials Project"]}}, "ground_state": {"method": "r²SCAN", "program": "our DFT code", "energy_above_hull_meV_per_atom": 6, "magnetic_order": "none"}, "notes_on_the_results": {"notes": ["Charges from +1 to −3 were calculated, in a supercell of 120 atoms whose images lie 9.5 Å apart. There, at one mean-value k-point, away from Γ, VASP relaxed 20 defect structures with PBEsol, and then, with r²SCAN, the best at each charge that the defect held. A relaxation stops, often at its first step in the second functional, once it is predicted to gain under 4 meV more in the first or 8 meV in the second, and that gain is counted. One that runs out of steps may have up to 50 meV left. The size correction (after Kumagai and Oba) uses a static permittivity of 9.9 to 13.5 by axis. Of three sites it is on the one that is lowest at a charge of +1, by 0.16 and 0.88 eV in PBEsol. Its other charges were started only there, and on another site its levels may differ. Of the four sites that O has, only three were calculated.", "Aligned by the mean electrostatic potential, HSE06's valence-band top lies 0.89 eV below r²SCAN's, and its conduction-band bottom 0.56 eV above r²SCAN's, whose gap is 7.13 eV with the supercell's settings. Unless it is said below, a deep level stays put while those edges move, so its depth changes by that edge's shift.", "The level (+1/−1) takes more than one electron at once (negative U), and there the charge 0 lies 1.27 eV higher.", "At a charge of +1, it has 2 B at 1.62 Å, where O had 2 B at 1.44 Å. At a charge of −1, it has 2 B at 1.55 to 2.08 Å and 1 Ca at 2.25 Å, where O had 2 B at 1.44 Å and 1 Ca at 2.45 Å, and lies 0.4 Å off the site, and 2 B atoms have moved 0.7 to 0.9 Å off their sites. At a charge of −2, with one unpaired electron and 72% of the atoms' spin on one B and one Ca, it has 1 B at 1.52 Å and 1 Ca at 2.21 Å, where O had 2 B at 1.44 Å (of which 1 B is now 2.35 Å away), and lies 0.4 Å off the site, and one B atom has moved 1.2 Å off its site. At a charge of −3, it has 2 Ca at 1.96 to 2.07 Å and 1 O at 2.39 Å, where O had 2 B at 1.44 Å (of which 2 B are now 2.58 Å away), and lies 1.8 Å off the site, and one Ca atom has moved 1.1 Å towards the defect's site.", "These energies put the crystal 2 meV per atom above its competing phases of other formulas, which is within the functional's error, so it is taken as level with them, which narrows the chemical potentials' range or fixes them.", "The following capture's numbers are only for information, and aren't settled, since the energy of one of its two charges isn't. At a charge of −2 the defect can capture a hole from the valence-band top, which frees 6.84 eV. The atoms then move, by 2.0 amu^½ Å in mass-weighted distance, and give 1.88 eV to phonons, so the emission peaks at 4.95 eV. Of that relaxation, 0.48 eV is the correction for the cell's size, mostly for the ions' polarisation beyond it. The motion and its forces are only those within the cell. By the forces that set off that motion, the phonons' mean energy is 112 meV, and so the Huang–Rhys factor is 17. That makes the band 1.08 eV wide at half its height in the cold, and 1.10 eV at 300 K. The two states' parabolas cross 3.3 eV up, which is the classical barrier to capture without light. Any error in HSE06's gap passes into these energies.", "These numbers aren't settled, and are only for information. With the Fermi level at the valence-band top, the formation energy came out at 15.30 eV at a charge of −2 and 22.53 eV at −3. Counted from the valence-band top, the runs put the level (−1/−2) at 6.83 eV and the level (−2/−3) at 7.23 eV.", "With the Fermi level at the valence-band top, the formation energy is 4.05 eV at a charge of 0. By these runs that charge is never stable.", "F₂ and O₂ are taken as no richer than at 1000 K and 1 bar, and all else is at 0 K. With the Fermi level less than 2.89 eV above the valence-band top, or less than 0.13 eV below the conduction-band bottom, its energy is below zero, so it would form until it had pushed the Fermi level back.", "Only the nearest neighbours are listed, so longer bonds may be left out. HSE06 often makes so wide a gap too narrow, by a few tenths of an eV or, in the widest, by over 2 eV, so levels may lie further from one edge or both than is given, and one just inside the true gap may be missed. The edges' error also passes into the formation energies of charged states, and of those with a shallow or localised carrier.", "The remaining notes are on the crystal's structure and ground state.", "The crystal lies 6 meV per atom above another structure of this formula, one from the Materials Project in space group P2_1/c."], "on_the_method": {"known_error": "Twenty donors' levels were 0.15 eV from measured ones on average, but the seven deeper than 0.1 eV were 0.4 off and the worst 1.4; formation energies were 0.5 eV off for Schottky and Frenkel pairs, nearly all in halides, and a like calculation of neutral oxygen vacancies was 0.8 eV off."}}, "run_times": {"this_property": ["Our DFT code, r²SCAN single point (24 atoms, 60 k-points): 12 s on 4 vCPUs (AMD EPYC).", "Our DFT code, HSE06 single point with band energies (24 atoms, 36 k-points, bands at 2 k-points): 41 s on 16 vCPUs (AMD EPYC).", "Our DFT code, r²SCAN single point with band energies (24 atoms, 147 k-points, bands at 4 k-points): 20 s on 4 vCPUs (AMD EPYC).", "Our DFT code, r²SCAN DFPT Γ-point phonons, permittivity and Born charges with their ground state (24 atoms, 60 k-points, further k-points of its own for the field's response): 46 s on 16 vCPUs (AMD EPYC).", "pydefect, finite-size charge corrections, 23 runs: 2 to 3 s each on 4 vCPUs (AMD EPYC), summing to 51 s.", "Its runs, timed or not, include those on the perfect crystal, and any on an element, but not those behind its hull of competing phases."]}}